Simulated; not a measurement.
{"formula": "CaMnO2", "space_group": "P4/mmm", "property": "altermagnetism and spin splitting", "method": {"name": "r²SCAN+U (U = 1.7 eV on Mn)", "program": "dft", "known_error": "Its classing of a given order agreed with a second analysis for all 137 antiferromagnets in our tests, so it is as sure as the calculated order and structure."}, "notes": ["In the calculated order, spins are opposed in half of the Mn–Mn pairs at 3.27 Å and in all at 4.61 Å. The real crystal's pattern can be another.", "The remaining notes are on the crystal's structure and ground state.", "In our tests on oxides of divalent Mn or Ni, the gap in r²SCAN with a U was mostly too narrow, by up to 1.8 eV.", "r²SCAN+U can choose the wrong magnetic order, or give one to a crystal that really has none."], "structure": {"cell": {"a": 3.274, "c": 4.606}, "sites": [["Ca", "1a", 0, 0, 0], ["Mn", "1d", 0.5, 0.5, 0.5], ["O", "1b", 0, 0, 0.5], ["O", "1c", 0.5, 0.5, 0]], "relaxed_in": "r²SCAN+U (U = 1.7 eV on Mn)", "starting_structure": "a calculated one from the Materials Project"}, "values": {"is_altermagnet": false, "largest_spin_moment_within_a_sphere_μB": 4.33}, "ground_state": {"method": "r²SCAN+U", "program": "dft", "energy_above_hull_meV_per_atom": 42, "magnetic_order": "antiferromagnetic"}, "notes_on_the_results": {"notes": ["It isn't an altermagnet, since a translation takes one spin's atoms to the other's, which makes the two spins' bands the same at every k-point. None of the orders that were searched is one.", "The remaining notes are on the crystal's structure and ground state.", "Another structure of this formula, one from the Materials Project in space group Pmmn, lies 23 meV per atom below the crystal."]}}